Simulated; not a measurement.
{"material": "amorphous SiO₂/largely crystalline HfO₂ with an oxide layer of 50% Lu and 50% Nb, at 3.6×10¹⁴ cations/cm²", "family": "thinner and thicker dipole layers between amorphous silica and largely crystalline hafnia", "design": {"dopant": "Lu", "codopant": "Nb", "share": 50, "cations": 4}, "added_cations_1e14_per_cm2": {"Lu": 1.81, "Nb": 1.81}, "method": "Learned potentials made this structure. NEP89 quenched the two films, and PET-MAD relaxed them, and then, with every mass set to 25 u, melted the middle of the stack at 5000 K, held it at 3200 K for 4.5 ps, cooled it to 1400 K in 9 ps and then to 100 K, and relaxed it. r²SCAN at 500 eV (PAW, Γ point, dipole correction) then relaxed it for up to 12 steps, towards 0.12 eV/Å. Atoms tagged 0 stayed where the potentials put them, and those tagged 2 moved as one body. The undoped stacks' and crystalline oxides' values were calculated beforehand in the DFT code, with the same PAW files. A threshold shift is the vacuum step of a blank, which is the same stack with a layer of HfO₂, less this stack's. The blank's layer has as many cations as this one. What HSE06 adds to the blank is taken from a blank with eight. No cell was tested for whether bonds still join the silica to the hafnia.", "check_against_measurements": "At this dose the method failed its check. With La, Al and Y, mean shifts from the blank were 0.165 V off, where predicting no shift gives 0.166, though the three came out in the measured order. From the stack with no layer, which wasn't the check's zero, they were 0.05 V off. The measured values were interpolated or scaled from other doses, and the other elements and quantities are unchecked at this one. No measured shift was compared for Lu. No measured shift was compared for Nb.", "limits": "There is no silicon channel, gate metal or fixed charge, and the layer was put at the interface by hand. The potentials have no explicit long-range electrostatics. PET-MAD's energies favour large dipoles more than r²SCAN's do, so it probably exaggerates differences between layers. The slab's free faces can set its gap. The melt's height is fixed by an assumed volume for each oxide, which the added thickness mostly repeats.", "note": "This is one small glass. Its step scatters from glass to glass by 0.6 to 1.2 V, depending on the layer, so only the mean of many is a prediction. A state's shares are as the DFT code divides it among the atoms, and another division would give other shares.", "zero_of_the_shifts": "The blank only adds HfO₂ to HfO₂, which should shift nothing, yet its vacuum step lies 0.21 ± 0.05 V from that of the stack with no layer, for an unknown cause. So the zero of these shifts is unsure by about that much, and those from the blank were mostly more negative than the measured ones. This layer's mean shift is negative from the blank and positive from the stack with no layer, so the calculation doesn't show which way it moves a threshold.", "threshold_shift_of_all_cells_V": {"mean": -0.045, "standard_error": 0.076, "cells": 127, "mean_from_the_stack_with_no_layer": 0.175}, "r2SCAN": {"vacuum_step_hafnia_less_silica_eV": -1.16, "slab_gap_eV": 3.869, "highest_filled_state_shares": {"O": 0.96, "Si": 0.0, "Hf": 0.04, "Nb": 0.0, "Lu": 0.0}, "lowest_empty_state_shares": {"O": 0.38, "Si": 0.0, "Hf": 0.54, "Nb": 0.07, "Lu": 0.0}, "threshold_shift_V": -0.708, "largest_force_left_eV_per_angstrom": 0.039, "dopants": {"Lu": {"effective_coordination_number": 4.53, "oxygen_bond_angstrom": 2.166, "share_of_its_oxygens_on_Si": 0.44, "share_of_its_oxygens_on_Hf": 0.78}, "Nb": {"effective_coordination_number": 4.08, "oxygen_bond_angstrom": 1.865, "share_of_its_oxygens_on_Si": 0.11, "share_of_its_oxygens_on_Hf": 0.89}}, "Si_O_Si_bridges": 43, "oxygens_on_one_Si": 10, "O_O_bonds": 0}, "structure_from_the_learned_potentials": {"cell_angstrom": [10.5, 10.5, 28.0], "elements": "O O O O Si O O Si Si Si O O Si O O O O Si Si O O O O O Si Si O Si O O O O O Si Si Si O Si Si Si Si O O O O O O Si O O O O O O O O O O Si Si Si O O Si O O Si O O O Si O O O Hf O O Hf O O O Hf O O Hf O Hf Hf O O O O Hf Hf Hf O O O Hf Hf O O O O O O O Hf Hf Hf Hf O O Hf Hf O O O O Hf O O Hf Hf O Hf O Hf O O O Hf O O O O O O Hf O O O O O O O O O Nb O O O O Lu Nb Lu", "tags": "010010111110011101101110100110101000000001110010011010100001000001101110212112121222212221121112211222222211111112221111121121121212121222221211111111111111", "positions_angstrom": [[6.782, 2.084, 7.435], [8.794, 8.353, 10.868], [2.41, 1.189, 8.232], [6.141, 0.869, 5.195], [1.899, 7.682, 12.899], [6.708, 7.78, 6.464], [2.72, 7.031, 11.651], [1.149, 2.754, 11.293], [10.25, 5.222, 9.711], [4.287, 6.542, 11.399], [6.789, 0.765, 16.704], [4.824, 8.987, 5.316], [7.979, 6.825, 6.882], [5.138, 2.538, 11.939], [4.617, 6.159, 9.839], [0.151, 6.792, 10.031], [10.348, 5.186, 8.117], [2.522, 0.426, 9.688], [9.043, 7.194, 9.756], [9.706, 1.882, 7.838], [1.502, 1.409, 10.511], [8.663, 8.157, 13.547], [8.646, 5.585, 10.05], [5.014, 4.557, 7.632], [6.341, 1.552, 11.425], [10.426, 5.354, 6.502], [1.465, 5.712, 6.05], [9.22, 1.322, 11.722], [2.053, 9.408, 9.309], [2.702, 5.34, 8.328], [0.468, 3.978, 10.452], [10.083, 3.88, 5.945], [10.448, 2.253, 12.349], [9.359, 0.531, 8.672], [7.016, 2.098, 5.822], [4.957, 0.007, 5.924], [5.346, 5.989, 5.374], [6.513, 0.741, 8.292], [1.21, 9.049, 7.956], [5.143, 7.518, 5.984], [9.977, 2.309, 6.291], [5.226, 7.735, 11.849], [9.227, 10.408, 12.477], [4.639, 9.848, 17.522], [9.336, 6.486, 6.006], [7.905, 10.429, 8.311], [3.771, 0.197, 10.662], [2.366, 6.455, 7.201], [0.948, 1.643, 5.956], [6.299, 0.254, 12.436], [6.222, 1.185, 9.847], [7.331, 5.355, 7.071], [0.584, 8.517, 12.417], [8.602, 1.874, 5.482], [3.995, 3.602, 9.884], [1.222, 7.476, 7.746], [6.362, 3.542, 5.422], [3.753, 7.246, 6.847], [2.174, 0.802, 6.636], [4.019, 3.624, 11.504], [5.979, 4.816, 6.352], [10.334, 9.829, 8.231], [5.356, 10.391, 7.521], [4.13, 4.898, 8.949], [1.809, 9.721, 6.608], [3.044, 8.626, 13.66], [5.96, 0.156, 17.961], [3.577, 0.885, 5.816], [9.451, 0.99, 10.184], [2.508, 3.288, 12.001], [9.461, 8.792, 12.323], [8.545, 7.534, 8.202], [7.569, 5.585, 20.978], [6.898, 9.637, 18.736], [2.317, 6.704, 21.275], [2.373, 6.941, 19.195], [5.161, 4.241, 15.791], [9.319, 1.452, 21.276], [0.034, 9.821, 17.982], [7.566, 8.111, 20.786], [5.715, 4.094, 18.658], [4.067, 4.12, 22.375], [4.059, 2.863, 20.792], [5.817, 8.076, 22.738], [2.316, 1.455, 21.276], [0.226, 1.453, 16.658], [5.819, 6.702, 21.27], [4.066, 9.369, 22.373], [2.32, 5.27, 22.805], [1.427, 6.539, 13.951], [8.766, 0.779, 15.077], [0.564, 8.11, 20.788], [5.049, 5.536, 17.266], [1.84, 0.541, 17.59], [3.853, 2.997, 18.634], [5.82, 5.268, 22.798], [0.565, 2.861, 20.794], [5.661, 7.013, 19.093], [6.801, 0.413, 14.539], [5.818, 1.453, 21.274], [9.318, 2.825, 22.746], [2.315, 8.077, 22.744], [5.817, 0.017, 22.801], [2.318, 0.019, 22.802], [4.067, 0.338, 20.982], [7.567, 2.86, 20.79], [3.332, 4.681, 17.887], [7.354, 2.901, 18.616], [7.555, 7.774, 18.432], [9.002, 0.259, 17.06], [3.88, 8.172, 18.716], [4.616, 0.359, 14.572], [4.088, 7.387, 16.778], [0.567, 9.366, 22.373], [7.568, 9.365, 22.371], [9.318, 0.015, 22.803], [9.323, 6.277, 15.492], [2.323, 9.438, 18.812], [1.045, 7.07, 16.948], [7.649, 7.457, 15.134], [9.352, 7.114, 19.079], [7.568, 0.336, 20.984], [0.142, 2.421, 14.909], [3.985, 9.108, 15.502], [9.316, 8.074, 22.741], [0.687, 8.049, 18.673], [6.992, 5.669, 14.358], [7.569, 4.119, 22.371], [5.74, 1.502, 18.949], [9.316, 5.268, 22.8], [3.506, 1.877, 16.982], [0.568, 4.117, 22.377], [2.357, 1.711, 19.198], [5.816, 2.828, 22.742], [8.362, 8.751, 16.733], [0.568, 0.334, 20.983], [0.569, 5.583, 20.984], [2.316, 2.827, 22.748], [9.319, 6.702, 21.271], [4.059, 8.113, 20.788], [8.73, 1.467, 18.708], [4.066, 5.587, 20.983], [6.332, 2.395, 14.438], [7.818, 3.703, 16.888], [7.822, 2.145, 11.793], [1.979, 2.19, 14.415], [8.933, 3.521, 14.357], [6.888, 6.589, 16.914], [7.285, 3.971, 15.051], [0.715, 4.15, 15.799], [6.177, 8.924, 14.882], [2.341, 9.885, 16.068], [4.413, 5.062, 12.136], [3.983, 2.418, 15.034], [0.571, 5.971, 15.567], [4.489, 9.608, 12.264]]}, "structure_after_r2SCAN": {"cell_angstrom": [10.5, 10.5, 28.0], "elements": "O O O O Si O O Si Si Si O O Si O O O O Si Si O O O O O Si Si O Si O O O O O Si Si Si O Si Si Si Si O O O O O O Si O O O O O O O O O O Si Si Si O O Si O O Si O O O Si O O O Hf O O Hf O O O Hf O O Hf O Hf Hf O O O O Hf Hf Hf O O O Hf Hf O O O O O O O Hf Hf Hf Hf O O Hf Hf O O O O Hf O O Hf Hf O Hf O Hf O O O Hf O O O O O O Hf O O O O O O O O O Nb O O O O Lu Nb Lu", "tags": "010010111110011101101110100110101000000001110010011010100001000001101110212112121222212221121112211222222211111112221111121121121212121222221211111111111111", "positions_angstrom": [[6.782, 2.084, 7.435], [8.634, 8.319, 10.856], [2.41, 1.189, 8.232], [6.141, 0.869, 5.195], [1.64, 7.393, 12.869], [6.708, 7.78, 6.464], [2.504, 6.836, 11.599], [1.05, 2.738, 11.308], [10.226, 5.237, 9.71], [4.122, 6.466, 11.418], [6.254, 0.666, 16.637], [4.824, 8.987, 5.316], [7.979, 6.825, 6.882], [5.075, 2.497, 11.877], [4.584, 6.144, 9.872], [0.096, 6.818, 10.022], [10.348, 5.186, 8.117], [2.449, 0.455, 9.694], [8.985, 7.183, 9.758], [9.706, 1.882, 7.838], [1.368, 1.417, 10.46], [8.194, 8.234, 13.485], [8.617, 5.568, 10.034], [5.014, 4.557, 7.632], [6.21, 1.434, 11.414], [10.426, 5.354, 6.502], [1.465, 5.712, 6.05], [9.126, 1.255, 11.72], [2.039, 9.416, 9.316], [2.702, 5.34, 8.328], [0.466, 4.025, 10.481], [10.083, 3.88, 5.945], [10.293, 2.272, 12.303], [9.359, 0.531, 8.672], [7.016, 2.098, 5.822], [4.957, 0.007, 5.924], [5.346, 5.989, 5.374], [6.513, 0.741, 8.292], [1.21, 9.049, 7.956], [5.143, 7.518, 5.984], [9.977, 2.309, 6.291], [4.966, 7.69, 11.948], [9.278, 10.349, 12.476], [4.249, 9.541, 17.518], [9.336, 6.486, 6.006], [7.905, 10.429, 8.311], [3.657, 0.274, 10.718], [2.366, 6.455, 7.201], [0.948, 1.643, 5.956], [6.076, 0.12, 12.394], [6.149, 1.129, 9.828], [7.331, 5.355, 7.071], [0.262, 8.184, 12.521], [8.602, 1.874, 5.482], [3.904, 3.597, 9.868], [1.222, 7.476, 7.746], [6.362, 3.542, 5.422], [3.753, 7.246, 6.847], [2.174, 0.802, 6.636], [3.936, 3.561, 11.487], [5.979, 4.816, 6.352], [10.334, 9.829, 8.231], [5.356, 10.391, 7.521], [4.13, 4.898, 8.949], [1.809, 9.721, 6.608], [2.715, 8.392, 13.625], [5.505, -0.037, 17.896], [3.577, 0.885, 5.816], [9.362, 0.982, 10.18], [2.448, 3.158, 12.042], [9.217, 8.714, 12.355], [8.545, 7.534, 8.202], [6.955, 5.386, 20.868], [6.656, 9.534, 18.519], [1.703, 6.505, 21.164], [1.764, 6.698, 19.085], [4.683, 4.063, 15.627], [8.705, 1.254, 21.166], [-0.484, 9.618, 17.939], [6.953, 7.912, 20.676], [5.152, 3.874, 18.53], [3.453, 3.922, 22.264], [3.445, 2.665, 20.681], [5.204, 7.878, 22.627], [1.703, 1.256, 21.166], [-0.295, 1.242, 16.658], [5.205, 6.504, 21.159], [3.452, 9.171, 22.262], [1.706, 5.071, 22.694], [1.255, 6.19, 13.9], [8.308, 0.534, 15.074], [-0.05, 7.912, 20.678], [4.538, 5.314, 17.116], [1.329, 0.32, 17.512], [3.284, 2.814, 18.53], [5.206, 5.07, 22.688], [-0.049, 2.662, 20.683], [5.103, 6.83, 18.966], [6.403, 0.229, 14.496], [5.204, 1.254, 21.164], [8.704, 2.626, 22.636], [1.701, 7.878, 22.634], [5.203, -0.182, 22.691], [1.704, -0.18, 22.692], [3.453, 0.139, 20.872], [6.953, 2.662, 20.68], [2.795, 4.476, 17.701], [6.808, 2.69, 18.514], [7.014, 7.56, 18.3], [8.474, 0.016, 17.065], [3.288, 7.9, 18.598], [4.167, 0.156, 14.396], [3.552, 7.149, 16.649], [-0.047, 9.167, 22.263], [6.954, 9.166, 22.261], [8.704, -0.183, 22.693], [8.977, 6.164, 15.101], [1.784, 9.203, 18.702], [0.486, 6.929, 16.818], [7.225, 7.282, 14.995], [8.768, 6.87, 18.968], [6.954, 0.137, 20.874], [-0.323, 2.239, 14.94], [3.575, 8.893, 15.44], [8.703, 7.875, 22.63], [0.101, 7.82, 18.577], [6.578, 5.482, 14.237], [6.955, 3.92, 22.261], [5.212, 1.265, 18.897], [8.703, 5.069, 22.69], [3.101, 1.626, 16.926], [-0.046, 3.919, 22.267], [1.768, 1.538, 19.076], [5.203, 2.63, 22.632], [7.929, 8.473, 16.612], [-0.046, 0.136, 20.873], [-0.044, 5.384, 20.874], [1.702, 2.629, 22.638], [8.706, 6.503, 21.161], [3.445, 7.914, 20.678], [8.221, 1.315, 18.674], [3.453, 5.388, 20.873], [5.901, 2.191, 14.384], [7.299, 3.554, 16.813], [7.688, 1.98, 11.841], [1.51, 2.016, 14.454], [8.482, 3.296, 14.309], [6.382, 6.389, 16.767], [6.833, 3.787, 14.962], [0.175, 3.976, 15.826], [5.724, 8.756, 14.851], [1.949, 9.715, 15.994], [4.292, 4.995, 12.138], [3.537, 2.196, 14.963], [0.18, 5.775, 15.44], [4.178, 9.564, 12.324]]}, "run_times": ["melt and quench of 2 cells with the learned potential PET-MAD, 64 runs (156 atoms): 2,317 to 8,830 s each on 4 vCPUs (AMD EPYC, Intel Xeon).", "r²SCAN relaxation, 128 runs (156 atoms): 82 to 700 s each on 16 vCPUs (AMD EPYC, Intel Xeon).", "HSE06 single point, 4 runs (156 atoms): 394 to 645 s each on 16 vCPUs (AMD EPYC, Intel Xeon)."]}